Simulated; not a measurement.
{"formula": "ZrTa2Al", "space_group": "P4mm", "property": "orbital make-up of the electronic states", "method": {"name": "r²SCAN, with Löwdin's projections of the states", "program": "our DFT code", "known_error": "In our tests on 61 crystals, our DFT code and VASP agreed within 0.05 eV on a centre and 1 point on a share nine times in ten, but another choice of orbitals often changes a share by 10 to 60% of itself, and typically moves a centre by 0.1 eV, or by 0.3 for an early metal's d and 0.7 for a metal's p."}, "notes": ["Our DFT code projects the states on free atoms' orbitals, made orthogonal by Löwdin's method, and our own script averages over energy, so counts and shares are approximate.", "A shell's centre is the mean energy of the middle 80% of its filled states, over all its element's atoms, and its marks are the means around their 10% and 90% points. Its count includes its share of the bonds, so a formally empty shell has one too.", "Energies are from the Fermi level, and states are counted down to −17 eV. A shell may have gaps between its marks, so its centre is a mean and needn't be a level. Weight in a distant band can pull a mark far out, and the centre too.", "Densities of states are of both spins, and are converged to about 5%, except beside narrow peaks and in dips. Those at the Fermi level are averaged over about 0.1 eV, so beside a steep edge they take in its tail.", "The rest of the states lies in shells that aren't named, such as most elements' outer s, or in no orbital, as between the atoms. Most metals' empty p shells aren't projected on, so their neighbours' counts and shares take in part of that weight.", "These states are calculated without spin–orbit coupling, which would split Ta 5d."], "values": {"filled_shells": {"Zr 4d": {"electrons_per_atom": 3.1, "centre_eV": -1.7, "lower_mark_eV": -4.0, "upper_mark_eV": -0.4}, "Ta 5d": {"electrons_per_atom": 4.0, "centre_eV": -1.76, "lower_mark_eV": -3.9, "upper_mark_eV": -0.4}, "Al 3p": {"electrons_per_atom": 2.4, "centre_eV": -2.58, "lower_mark_eV": -5.7, "upper_mark_eV": -0.5}}, "states_at_the_fermi_level_per_eV_per_atom": 0.7, "mean_states_per_eV_per_atom_in_ranges_from_the_fermi_level": {"−1.5 to 0 eV": 1.11, "−0.3 to 0 eV": 0.83, "0 to 0.3 eV": 0.57, "0 to 1.5 eV": 0.64}, "shares_at_the_fermi_level_percent": {"Ta 5d": 51, "Zr 4d": 25, "Al 3p": 14, "the rest": 10}, "states_at_the_fermi_level_per_eV_per_atom_of_its_element": {"Zr 4d": 0.72, "Ta 5d": 0.71, "Al 3p": 0.39}}, "structure": {"cell": {"a": 3.419, "c": 6.389}, "sites": [["Zr", "1a", 0, 0, 0], ["Ta", "1a", 0, 0, 0.4956], ["Ta", "1b", 0.5, 0.5, 0.2685], ["Al", "1b", 0.5, 0.5, 0.7277]], "relaxed_in": "r²SCAN", "starting_structure": "a calculated one from the Alexandria database"}, "ground_state": {"method": "r²SCAN", "program": "our DFT code", "energy_above_hull_meV_per_atom": 104, "magnetic_order": "none"}, "notes_on_the_results": {"notes": ["Within 1.5 eV of the Fermi level the density of states, per eV and atom and averaged over about 0.1 eV, is highest (1.54) at −1.10 eV. It stays above half of that from −1.48 to −0.03 eV. Within 1.5 eV of the Fermi level it is lowest (0.52) at +0.95 eV."]}, "run_times": {"this_property": ["Our DFT code, r²SCAN single point with density of states (4 atoms, 600 k-points, 3,971-point k-mesh for the density of states): 54 s on 4 vCPUs (Intel Xeon)."]}}